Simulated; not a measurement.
{"formula": "Sc5Ga2", "space_group": "Ibam", "property": "Bader charges", "method": {"name": "r²SCAN, with Bader's analysis of the density", "program": "our DFT code", "known_error": "In our tests on over 100 crystals, our DFT code's and VASP's mean charges of an element differed by 0.01 e in the median, and by about 0.3 e at most, in perchlorates, where our DFT code's match a calculation with all the electrons."}, "notes": ["Sites are numbered by element in the order of the structure's list, and are given only where an element's atoms differ by 0.05 e or more.", "A Bader charge is not an oxidation state: in a salt it's usually smaller, and in an alloy it also counts how the atoms share the space.", "Our own script averages the atoms' charges, and gives any maximum of the density on a bond between two like atoms of a non-metal or metalloid to those atoms.", "Electrons between the atoms, as in an electride, count as an atom's unless the density has a maximum there."], "caution": "The crystal's structure or ground state is in some doubt; see the notes after the results.", "values": {"mean_charges_e": {"Sc": 1.07, "Ga": -2.68}, "charges_of_unlike_sites_e": {"Sc1": 0.98, "Sc2": 1.12, "Sc3": 1.06}, "mean_basin_volumes_Å3": {"Sc": 15.6, "Ga": 36.1}}, "structure": {"cell": {"a": 7.325, "b": 13.664, "c": 5.995}, "sites": [["Sc", "4a", 0, 0, 0.25], ["Sc", "8g", 0, 0.2305, 0.25], ["Sc", "8j", 0.1532, 0.416, 0], ["Ga", "8j", 0.227, 0.6246, 0]], "relaxed_in": "r²SCAN", "starting_structure": "a calculated one from the Alexandria database"}, "ground_state": {"method": "r²SCAN", "program": "our DFT code", "energy_above_hull_meV_per_atom": 66, "magnetic_order": "ferromagnetic", "kind_of_order_is_decided_in_this_method": false}, "notes_on_the_results": {"notes": ["The remaining notes are on the crystal's structure and ground state.", "The magnetic order is undecided, since the lowest states are too close to rank with confidence. DFT often gives a metal weak moments that the real one lacks, so this one's may not be real."]}, "run_times": {"this_property": ["Our DFT code, r²SCAN single point with Bader charges (14 atoms, 320 k-points, spin-polarised): 62 s on 16 vCPUs (AMD EPYC)."]}}